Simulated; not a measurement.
{"formula": "Ca2MgIn", "space_group": "Fm-3m", "property": "relaxed structure and formation energy", "method": {"name": "r²SCAN", "program": "dft", "known_error": "On alloys and other crystals with few anions or none in our tests, it missed measured formation enthalpies by 0.05 eV per atom and volumes by 1.5% on average. Its competing phases and elements may have used one too. Put on one zero, their energies agreed within 0.13 meV per atom in nine of ten, but about one magnetic run in fifty ended in another state."}, "notes": ["A learned potential took the relaxation's first steps, and DFT finished it. No distortion of lower symmetry was looked for, except any that an order of spins or orbitals brings, so the crystal may be unstable against one.", "The hull is built from a list of measured and predicted phases of these elements, in the same method. Most of those were relaxed by a learned potential and then loosely by DFT, which in a few left the potential's cell as it was.", "The states at the Fermi level are averaged over about 0.1 eV.", "The formation energy is relative to fcc Ca, hcp Mg and tetragonal In.", "The relaxed crystal is itself among the listed phases, one from the Materials Project."], "structure": {"cell": {"a": 7.743}, "sites": [["Ca", "8c", 0.25, 0.25, 0.25], ["Mg", "4a", 0, 0, 0], ["In", "4b", 0.5, 0.5, 0.5]], "relaxed_in": "r²SCAN", "before_relaxation": {"source": "a calculated one from the Materials Project", "space_group": "Fm-3m", "cell": {"a": 7.744}, "sites": [["Ca", "8c", 0.25, 0.25, 0.25], ["Mg", "4a", 0, 0, 0], ["In", "4b", 0.5, 0.5, 0.5]]}}, "values": {"formation_energy_eV_per_atom": -0.373, "energy_above_hull_meV_per_atom": 4, "cohesive_energy_eV_per_atom": 2.44, "band_gap_eV": 0.0, "states_at_fermi_level_per_eV_per_atom": 0.46, "unenhanced_sommerfeld_coefficient_mJ_per_K2_per_mol_of_atoms": 1.09, "density_g_per_cm3": 3.14, "volume_Å3_per_atom": 29.02, "magnetic_order": "none", "dimensions_of_bonding": 3, "is_polar": false, "nearest_neighbours_Å": {"Ca–In": 3.35, "Ca–Mg": 3.35}, "neighbours": {"Ca": "4 Mg at 3.35 Å, 4 In at 3.35 Å and 6 Ca at 3.87 Å", "Mg": "8 Ca at 3.35 Å [cube]", "In": "8 Ca at 3.35 Å [cube]"}, "shortest_distances_of_other_pairs_Å": {"Mg–In": 3.87}, "lowest_mixture_of_other_formulas": [{"formula": "Ca2In", "space_group": "Pnma", "share_of_atoms": 0.5, "formation_energy_eV_per_atom": -0.468, "structure_is_from": "the Materials Project"}, {"formula": "Ca2Mg3In", "space_group": "P6_3/mmc", "share_of_atoms": 0.5, "formation_energy_eV_per_atom": -0.287, "structure_is_from": "our own calculations"}], "energy_above_that_mixture_meV_per_atom": 4}, "notes_on_the_results": {"notes": ["Another structure of this formula, one built by analogy with a form of Ba₂MgIn, in space group Cmcm, lies 3 meV per atom below the crystal, which counts as a tie, and its volume is about 4% larger.", "No moments survive from a start with parallel spins."]}, "run_times": {"relaxation_and_ground_state": ["The learned potential PET-MAD, first guess at the structure, which DFT may not use (4 atoms): 6 s on 4 vCPUs (AMD EPYC).", "r²SCAN single point, 3 runs (4 atoms): from 5 s (7×7×7 k-mesh, light settings) to 6 s (7×7×7 k-mesh, spin-polarised, light settings) on 4 vCPUs (AMD EPYC), summing to 17 s.", "r²SCAN relaxation, 2 runs (4 atoms): 5 s (7×7×7 k-mesh, 2 steps) and 15 s (12×12×12 k-mesh, 4 steps) on 4 vCPUs (AMD EPYC).", "r²SCAN single point with band energies (4 atoms, 7×7×7 k-mesh, bands at 72 k-points): 9 s on 4 vCPUs (AMD EPYC).", "Together these used 3.5 vCPU-minutes."]}}